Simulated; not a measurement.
{"formula": "Tm2O2S", "space_group": "P-3m1", "property": "Seebeck coefficient against doping and temperature", "of": {"carriers": "holes"}, "method": {"name": "Boltzmann equation at a constant relaxation time, on HSE06's bands without spin–orbit coupling, as our own script fitted them to its levels and r²SCAN's", "program": "Our DFT code and BoltzTraP2 26.3.1", "known_error": "In our only tests with gaps over 1 eV in r²SCAN, on three oxides and TiCoSb, whose gaps reach 2.2 eV, it fell short of all 14 measured coefficients, typically by a third. Those tests were with spin–orbit coupling."}, "notes": ["BoltzTraP2 interpolated the bands from 191 k-points that symmetry leaves distinct, and misses further points near the edges by about 1 meV.", "Each mass is that of one parabolic band with as many holes and the same conductivity or Seebeck coefficient.", "The values without an axis are for grains of all orientations side by side.", "While one sign of carrier conducts, the coefficient depends on how the relaxation time changes with energy, and not on its length. The second set of values has scattering in proportion to the density of states, which in doped crystals missed measurements by more, nearly always falling short, and sometimes had the wrong sign.", "The highest power factor is sought among the dopings of 10¹⁷ to 10²¹ per cm³ that give the coefficient the carriers' own sign, and leave the Fermi level within 0.5 eV of the gap.", "Doping only moves the Fermi level in the static crystal's bands, which is crude at 10²¹ per cm³. Phonon drag and polarons are left out, and whether the crystal can be so doped or so heated isn't calculated.", "The remaining notes are on the crystal's structure and ground state.", "Tm is calculated as trivalent, with its 4f electrons held in the core, so their moment and levels are left out. Its PAW file is pslibrary's, regenerated with an added f projector that was set by agreement with VASP.", "Tm's empty 4f level may really lie below the conduction band, and narrow the gap.", "The gap in r²SCAN is usually too narrow, unless a real 4f level lies inside it."], "caution": "Some of these results are doubtful; see the notes after them.", "structure": {"cell": {"a": 3.714, "c": 6.49}, "sites": [["Tm", "2d", "1/3", "2/3", 0.284], ["O", "2d", "1/3", "2/3", 0.6289], ["S", "1a", 0, 0, 0]], "relaxed_in": "r²SCAN", "starting_structure": "a measured one from the Crystallography Open Database"}, "values": {"net_doping_per_cm3": [1e+18, 1e+19, 1e+20, 1e+21], "seebeck_coefficient_microvolt_per_K": {"300 K": [617, 419, 226, 57], "600 K": [688, 489, 292, 104], "900 K": [726, 527, 329, 137]}, "seebeck_coefficient_with_scattering_by_density_of_states_microvolt_per_K": {"300 K": [577, 379, 192, 48], "600 K": [661, 463, 268, 90], "900 K": [703, 505, 308, 119]}, "seebeck_coefficient_by_axis_microvolt_per_K": {"a": {"300 K": [619, 421, 227, 58], "600 K": [688, 490, 293, 104], "900 K": [726, 528, 330, 137]}, "c": {"300 K": [592, 394, 199, 45], "600 K": [663, 465, 269, 96], "900 K": [713, 515, 318, 141]}}, "conductivity_over_relaxation_time_1e18_per_ohm_m_s": {"300 K": [0.03, 0.3, 3.0, 28], "600 K": [0.029, 0.29, 2.9, 26], "900 K": [0.027, 0.27, 2.7, 25]}, "conductivity_over_relaxation_time_by_axis_1e18_per_ohm_m_s": {"a": {"300 K": [0.043, 0.43, 4.3, 40], "600 K": [0.041, 0.41, 4.1, 38], "900 K": [0.039, 0.39, 3.9, 36]}, "c": {"300 K": [0.0043, 0.042, 0.4, 2.5], "600 K": [0.0033, 0.033, 0.32, 2.4], "900 K": [0.0028, 0.028, 0.27, 2.4]}}, "fermi_level_below_the_valence_band_top_eV": {"300 K": [-0.12, -0.06, 0.01, 0.14], "600 K": [-0.3, -0.18, -0.05, 0.13], "900 K": [-0.49, -0.31, -0.12, 0.11]}, "conductivity_mass_in_electron_masses": {"300 K": [0.93, 0.93, 0.93, 1.0], "600 K": [0.98, 0.98, 0.99, 1.1], "900 K": [1.0, 1.0, 1.1, 1.1]}, "seebeck_mass_in_electron_masses": {"300 K": [2.6, 2.6, 2.6, 1.9], "600 K": [2.2, 2.2, 2.2, 1.9], "900 K": [2.0, 2.0, 2.0, 1.8]}, "highest_power_factor_over_relaxation_time_1e10_W_per_m_K2_s": {"300 K": 18, "600 K": 34, "900 K": 49}, "doping_at_that_power_factor_per_cm3": {"300 K": 2e+20, "600 K": 4e+20, "900 K": 6e+20}, "seebeck_coefficient_at_that_power_factor_microvolt_per_K": {"300 K": 156, "600 K": 170, "900 K": 174}, "gap_of_these_bands_eV": 4.18}, "ground_state": {"method": "r²SCAN", "program": "our DFT code", "energy_above_hull_meV_per_atom": 0, "magnetic_order_without_4f_moments": "none"}, "notes_on_the_results": {"notes": ["The bands are r²SCAN's, corrected by a fit to HSE06's own levels at 60 k-points. Near the edges the fit misses a point that is left out of it by about 1 meV, on average.", "The bands have a gap of 4.18 eV, against a gap of 3.48 eV in r²SCAN. The 4f electrons of Tm are held in the core. That leaves out their moments, which would scatter the carriers, and their levels, which may lie in the gap and trap them.", "Within 0.3 eV of their top, the valence bands have maxima at A (one valley, shared by 2 bands). Valleys with a barrier of under 15 meV between them count as one.", "These bands leave out spin–orbit coupling, which our DFT code can't give with the PAW files that we made to hold 4f in the core. It would change the coefficient wherever it splits or moves a band's edge, and may well split the holes', which several bands share. In VASP's r²SCAN, the bands have a gap of 3.39 eV with it, and a gap of 3.46 eV without.", "The remaining notes are on the crystal's structure and ground state.", "Learned potentials relaxed some other structures of this formula and put them higher, and DFT didn't calculate them, so one may still be lower."]}, "run_times": {"this_property": ["Our DFT code, r²SCAN single point with band energies, 5 runs (5 atoms, 144 k-points): from 5 s (bands at 12 k-points) to 9 s (bands at 100 k-points) on 4 vCPUs (AMD EPYC), summing to 33 s.", "Gaussian-process model of a hybrid's correction to the bands, 3 runs: 1 to 2 s each on 4 vCPUs (AMD EPYC), summing to 4 s.", "Our DFT code, HSE06 single point with band energies, 2 runs (5 atoms, 75 k-points, light settings): 84 s (bands at 20 k-points) and 87 s (bands at 28 k-points) on 16 vCPUs (AMD EPYC).", "BoltzTraP2, band interpolation and Boltzmann transport (5 atoms, 4 bands, 191 irreducible k-points): 9 s on 4 vCPUs (AMD EPYC).", "BoltzTraP2, band interpolation and search for valleys (5 atoms, 4 bands, 191 irreducible k-points): 6 s on 4 vCPUs (AMD EPYC).", "Together these used 49 vCPU-minutes."]}}